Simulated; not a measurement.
{"formula": "RbY(TeO3)2", "space_group": "Pnma", "property": "the gap in a hybrid made for molecules, with unscreened exchange at long range", "method": {"name": "a long-range corrected hybrid, starting from the crystal as relaxed in r²SCAN", "program": "dft", "settings": {"hybrid": "LC-wPBE"}, "run_in": "LC-ωPBE", "as_run": ["The DFT code calculated the crystal as relaxed in r²SCAN, with no atom moved, in LC-ωPBE, which has no exact exchange at short range and 100% at long range, on PBE."], "in_general": "CAM-B3LYP (Yanai et al., 2004) and LC-ωPBE (Vydrov and Scuseria, 2006) lack a crystal's screening. Spin–orbit coupling and zero-point motion are left out. Allowing for those, in our tests CAM-B3LYP's gaps were 1 to 3 eV too wide in semiconductors and main-group oxides, and LC-ωPBE's 4 to 5, reaching 5 and 7 with partly filled d shells. CAM-B3LYP was within about 1 eV in alkali halides and alkaline-earth fluorides. The DFT code gives the levels and the moments. Our own scripts find the band edges, taking levels between the k-mesh's points from a like hybrid of shorter range."}, "notes": ["The DFT code calculated the crystal as relaxed in r²SCAN, with no atom moved, in LC-ωPBE, which has no exact exchange at short range and 100% at long range, on PBE."], "values": {"band_gap_by_LC-ωPBE_in_eV": 9.4}, "structure": {"cell": {"a": 13.821, "b": 6.062, "c": 8.679}, "sites": [["Rb", "4c", 0.1338, 0.25, 0.0045], ["Y", "4c", 0.4073, 0.25, 0.7875], ["Te", "4c", 0.1954, 0.25, 0.506], ["Te", "4c", 0.4232, 0.25, 0.2165], ["O", "4c", 0.3273, 0.25, 0.5571], ["O", "4c", 0.4778, 0.25, 0.0203], ["O", "8d", 0.0081, 0.5143, 0.8003], ["O", "8d", 0.1985, 0.0131, 0.3691]], "relaxed_in": "r²SCAN", "starting_structure": "a measured one from the Crystallography Open Database"}, "notes_on_the_results": {"notes": ["Band gap (LC-ωPBE): 9.40 eV, direct, at Γ. r²SCAN's own gap is 3.50 eV, and direct."]}, "run_times": {"this_calculation": ["LC-ωPBE single point (40 atoms, 8 k-points): 73 s on 32 vCPUs (AMD EPYC).", "The DFT code, double-range-separated hybrid single point with band energies (40 atoms, 8 k-points, bands at 4 k-points): 2.4 min on 32 vCPUs (AMD EPYC).", "Together these used 1.9 vCPU-hours."]}}